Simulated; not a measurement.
{"formula": "Ag3AuF12", "space_group": "P-1", "property": "surface energy and work function", "of": {"face": "(0 1 0)", "terminations": ["2 F, with 2 F at 0.85 Å and F at 1.61 Å beneath it as cut", "Ag2F2, with 2 F at 1.09 Å beneath it as cut"]}, "method": {"name": "r²SCAN on a slab", "program": "dft", "known_error": "In our r²SCAN tests on four faces of Fe and Ni, work functions were 0.25 to 1.0 eV too low, and Fe's mean surface energy matched measurement; other magnets' are untested."}, "notes": ["The slab was started in the crystal's magnetic order, and no other was tried at the face.", "The surface stress is rough: in our test on one face of a metal, it went from 0.8 to 1.9 N/m with the mesh and the thickness.", "The moments are sizes, for each element's outermost atoms, however deep those lie. Each is within a sphere whose radius is about 0.4 of its atom's shortest bond, so a change in that bond at the face changes the value by that alone.", "The cut breaks 9.8 Ag–F (2.13 to 2.34 Å) bonds per nm², for the two new faces together.", "The slab's two sides differ, so its energy and stress are their means, and any pair of numbers is in the order of the terminations.", "The slab is bare and stoichiometric. A learned potential (PET-OMat) chose its cut and starting positions, from which r²SCAN relaxed it, with its middle held. A reconstruction may have been missed, and no other thickness was tried.", "The values leave out spin–orbit coupling.", "The remaining notes are on the crystal's structure and ground state.", "Without a U, r²SCAN can turn an insulating oxide or halide with moments into a metal.", "r²SCAN can give a metal moments that are too large, or that the real one lacks, and can choose the wrong order."], "caution": "Some of these results are doubtful; see the notes after them.", "values": {"mean_surface_energy_J_per_m2": 0.61, "work_function_eV": [10.4, 6.32], "mean_tensile_surface_stress_averaged_over_directions_N_per_m": 0.0, "outer_atoms_move_out_from_slab_middle_A": [{"F": -0.09}, {"F": {"least": 0.13, "greatest": 0.37}, "Ag": -0.05}], "moment_within_spheres_of_topmost_atoms_μB": [{"Ag": 0.12}, {"Ag": 0.29}], "their_moment_within_spheres_in_the_crystal_μB": [{"Ag": 0.0}, {"Ag": 0.36}]}, "structure": {"cell": {"a": 5.248, "b": 5.722, "c": 7.834, "alpha": 79.6, "beta": 85.96, "gamma": 87.26}, "sites": [["Ag", "1a", 0, 0, 0], ["Ag", "1b", 0, 0, 0.5], ["Ag", "1e", 0.5, 0.5, 0], ["Au", "1h", 0.5, 0.5, 0.5], ["F", "2i", 0.1063, 0.0031, 0.746], ["F", "2i", 0.1812, 0.6596, 0.0733], ["F", "2i", 0.2272, 0.3475, 0.4152], ["F", "2i", 0.3428, 0.1962, 0.0611], ["F", "2i", 0.2936, 0.5211, 0.7079], ["F", "2i", 0.3629, 0.8093, 0.4026]], "relaxed_in": "r²SCAN", "starting_structure": "a guess, made by putting other elements into another crystal's structure, and relaxing or resizing it with learned potentials", "slab": {"atoms": 32, "thickness_A": 11.2, "surface_cell": {"a": 5.25, "b": 7.83, "gamma": 94.0}}}, "ground_state": {"method": "r²SCAN", "program": "dft", "energy_above_hull_meV_per_atom": 0, "magnetic_order": "ferrimagnetic", "kind_of_order_is_decided_in_this_method": false}, "notes_on_the_results": {"notes": ["The work function lies outside the usual range, so it may be wrong.", "Another cut of this face gives 0.46 J/m², as the mean of its two sides.", "Another cut of this face gives 0.55 J/m², as the mean of its two sides."]}, "run_times": {"this_property": ["The learned potential PET-OMat, first guess at the structure, which DFT may not use (16 atoms): 12 s on 4 vCPUs (AMD EPYC).", "The learned potential PET-OMat, screening and relaxations of candidate slabs, 4 runs: from 2.5 min (at most 96 atoms, 1 face) to 12 min (at most 96 atoms, 14 faces) on 16 vCPUs (AMD EPYC), summing to 22 min.", "r²SCAN relaxation in a fixed cell, 7 runs (spin-polarised, cell with vacuum): from 2.9 min (32 atoms, 35 k-points, 8 steps) to 15 min (64 atoms, 28 k-points, 9 steps) on 16 vCPUs (AMD EPYC), summing to 41 min.", "r²SCAN single point, 11 runs (spin-polarised): from 80 s (16 atoms, 882 k-points) to 6.4 min (64 atoms, 55 k-points, cell with vacuum) on 16 vCPUs, summing to 39 min.", "r²SCAN single point with band energies, 2 runs (spin-polarised, cell with vacuum): 3.7 min (32 atoms, 77 k-points, bands at 29 k-points) and 7.4 min (64 atoms, 36 k-points, bands at 14 k-points) on 16 vCPUs (AMD EPYC).", "Together these used 30 vCPU-hours.", "These runs were for 6 cuts of its faces together."]}}